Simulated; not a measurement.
{"formula": "AgCr3O8", "space_group": "C2/m", "property": "effective masses", "method": {"name": "r²SCAN+U without spin–orbit coupling or phonons, as the bare bands' conductivity masses, averaged over each edge's carriers at 300 K", "program": "The DFT code and BoltzTraP2 26.3.1"}, "notes": ["A carrier's mass is the harmonic mean over directions.", "The distance to the next band is the least at one k-point, among the states within 0.1 eV of the edge.", "The masses are averaged over magnetic domains.", "The moments are held in their order, which a real crystal may have lost at 300 K. Another order, even of nearly the same energy, can halve or double a heavy mass.", "These masses can depend strongly on the U, and with the same U two codes differed by a quarter in one of our tests. Real carriers in such a crystal may hop as small polarons, which are left out.", "The remaining notes are on the crystal's structure and ground state.", "In our tests on oxides, the gap in r²SCAN with a U missed measured ones by 0.5 eV on average, and was about as often too wide as too narrow.", "r²SCAN+U can choose the wrong magnetic order, or give one to a crystal that really has none."], "caution": "Some of these results are doubtful; see the notes after them.", "structure": {"cell": {"a": 8.457, "b": 5.49, "c": 6.89, "beta": 92.21}, "sites": [["Ag", "2a", 0, 0, 0], ["Cr", "2c", 0, 0, 0.5], ["Cr", "4i", 0.3524, 0, 0.2784], ["O", "4i", 0.2248, 0, 0.4511], ["O", "4i", 0.261, 0, 0.0707], ["O", "8j", 0.0348, 0.2481, 0.7036]], "relaxed_in": "r²SCAN+U (U = 1 eV on Cr)", "starting_structure": "a calculated one from the Materials Project"}, "values": {"electron_mass_mₑ": 7.5, "electron_masses_by_direction_mₑ": {"along a": 5.2, "along b": 8.5, "normal to the ab plane": 11}, "electron_density_of_states_mass_mₑ": 11, "effective_density_of_conduction_states_at_300_K_per_cm3": 9e+20, "distance_to_the_next_conduction_band_of_its_spin_eV": 0.01, "hole_mass_mₑ": 5.5, "hole_masses_by_direction_mₑ": {"at 11° from the normal to the bc plane": 3.7, "at 11° from c": 6.5, "along b": 8.4}, "hole_density_of_states_mass_mₑ": 6.8, "effective_density_of_valence_states_at_300_K_per_cm3": 4.4e+20, "distance_to_the_next_valence_band_of_its_spin_eV": 0.03}, "ground_state": {"method": "r²SCAN+U", "program": "dft", "energy_above_hull_meV_per_atom": 0, "magnetic_order": "antiferromagnetic"}, "notes_on_the_results": {"notes": ["The gap of these bands, 1.39 eV, is well under HSE06's, 2.39, but HSE06 can overstate the gaps of such compounds, so either may be the nearer.", "The magnetic cell is twice as large as the crystal's primitive cell. That folds the bands, so the next band can be the same one, brought from another wavevector."], "on_the_method": {"known_error": "We have no test on magnets or on bands as narrow as its electrons' and holes', whose masses depend strongly on the functional and the U, and whose real carriers often hop as small polarons."}}, "run_times": {"this_property": ["r²SCAN+U single point with band energies, 6 runs (24 atoms, 144 k-points, spin-polarised): from 39 s (bands at 1 k-point) to 1.7 min (bands at 299 k-points) on 16 vCPUs (AMD EPYC), summing to 7.3 min.", "BoltzTraP2, band interpolation and Boltzmann transport (24 atoms, 20 bands, 410 irreducible k-points): 14 s on 4 vCPUs (AMD EPYC).", "Together these used 2.0 vCPU-hours."]}}